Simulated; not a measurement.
{"formula": "Sr3BiV3O12", "space_group": "C2/m", "property": "relaxed structure and formation energy", "method": {"name": "r²SCAN", "program": "dft", "known_error": "On oxides and halides in our tests, it missed measured formation enthalpies by 0.07 eV per atom and volumes by 1% on average. Its competing phases and elements may have used any of our builds. Put on one zero, their energies agreed within 0.13 meV per atom in nine of ten, but about one magnetic run in fifty ended in another state."}, "notes": ["The values with spin–orbit coupling rest on a further run, with no atom moved. All the others leave it out. In our tests on four compounds of Pb, formation energies lay 0.12 eV per atom below measured enthalpies on average without the coupling, and 0.03 below with it.", "The hull is built from a list of measured and predicted phases of these elements, in the same method. Most of those were relaxed by a learned potential and then loosely by DFT, which in a few left the potential's cell as it was.", "In our tests the cohesive energies of 22 transition metals missed by 0.4 eV per atom on average, and a compound carries its elements' errors in proportion.", "Without spin–orbit coupling, which lowers free atoms of Tl, Pb, Bi and Po, the cohesive energy is too high.", "A label such as Sr1 counts that element's sites, in the structure's order.", "The formation energy is relative to fcc Sr (ferromagnetic in r²SCAN, unlike the real metal; the moments lower that metal by about 8 meV per Sr atom), rhombohedral Bi, bcc V and O₂ molecules.", "Our list of phases has no other structure of this formula, so none was compared.", "The relaxed crystal is itself among the listed phases, one from the Materials Project.", "With spin–orbit coupling a gap in r²SCAN is usually too narrow, so it needn't be nearer the real one than the gap without."], "caution": "Some of these results are doubtful; see the notes after them.", "structure": {"cell": {"a": 9.83, "b": 16.88, "c": 7.329, "beta": 117.1}, "sites": [["Sr", "4i", 0.194, 0, 0.6216], ["Sr", "8j", 0.2074, 0.3431, 0.5978], ["Bi", "4g", 0, 0.3163, 0], ["V", "4i", 0.396, 0, 0.2099], ["V", "8j", 0.0892, 0.168, 0.7855], ["O", "4i", 0.2595, 0, 0.9736], ["O", "4i", 0.3185, 0, 0.3772], ["O", "8j", 0.0225, 0.2511, 0.3201], ["O", "8j", 0.0005, 0.4127, 0.2418], ["O", "8j", 0.0274, 0.0896, 0.3163], ["O", "8j", 0.1582, 0.1842, 0.0411], ["O", "8j", 0.2415, 0.16, 0.7267]], "relaxed_in": "r²SCAN", "before_relaxation": {"source": "a calculated one from the Materials Project", "space_group": "C2/m", "cell": {"a": 10.049, "b": 17.424, "c": 7.421, "beta": 117.62}, "sites": [["Sr", "4i", 0.192, 0, 0.6023], ["Sr", "8j", 0.2075, 0.3407, 0.5944], ["Bi", "4g", 0, 0.3275, 0], ["V", "4i", 0.4036, 0, 0.2095], ["V", "8j", 0.0939, 0.1688, 0.7895], ["O", "4i", 0.2894, 0, 0.9576], ["O", "4i", 0.3067, 0, 0.3518], ["O", "8j", 0.0119, 0.2551, 0.2952], ["O", "8j", 0.0151, 0.4152, 0.26], ["O", "8j", 0.0274, 0.0932, 0.3245], ["O", "8j", 0.1717, 0.1701, 0.0474], ["O", "8j", 0.2447, 0.1681, 0.7259]]}}, "values": {"formation_energy_eV_per_atom": -2.742, "energy_above_hull_meV_per_atom": 77, "cohesive_energy_eV_per_atom": 5.68, "band_gap_eV": 3.39, "gap_is_direct": false, "least_direct_gap_eV": 3.49, "density_g_per_cm3": 5.01, "volume_Å3_per_atom": 14.24, "magnetic_order": "none", "formation_energy_with_spin_orbit_eV_per_atom": -2.714, "band_gap_with_spin_orbit_eV": 3.03, "least_direct_gap_with_spin_orbit_eV": 3.13, "dimensions_of_bonding": 3, "is_polar": false, "nearest_neighbours_Å": {"V–O": 1.64, "Sr–O": 2.36, "Bi–O": 2.4}, "neighbours": {"Sr1": "10 O at 2.36 to 3.08 Å", "Sr2": "9 O at 2.40 to 3.02 Å [1 more O at 3.20 Å]", "Bi": "8 O at 2.40 to 2.66 Å", "V1 and V2": "4 O at 1.64 to 1.75 Å [VO₄ tetrahedron, angles 102 to 118°]", "O1": "1 V at 1.64 Å and 1 Sr at 2.36 Å", "O2 and O5": "1 V at 1.69 to 1.71 Å and 3 Sr at 2.58 to 2.85 Å", "O3": "1 V at 1.73 Å, 1 Bi at 2.51 Å and 3 Sr (1 at 2.55, 1 at 2.91 and 1 at 3.02 Å)", "O4": "1 V at 1.75 Å, 1 Bi at 2.40 Å (V–O–Bi 132°) and 3 Sr (1 at 2.74, 1 at 3.02 and 1 at 3.08 Å)", "O6": "1 V at 1.70 Å, 1 Sr at 2.40 Å and 1 Bi at 2.66 Å", "O7": "1 V at 1.74 Å, 1 Bi at 2.45 Å and 2 Sr at 2.65 and 2.79 Å"}, "shortest_distances_of_other_pairs_Å": {"Bi–V": 3.28, "Sr–V": 3.36, "Sr–Sr": 3.4, "V–V": 3.73, "Sr–Bi": 3.93}, "lowest_mixture_of_other_formulas": [{"formula": "Sr2V2O7", "space_group": "P-1", "share_of_atoms": 0.579, "formation_energy_eV_per_atom": -3.033, "structure_is_from": "the Materials Project"}, {"formula": "SrBiVO5", "space_group": "P-1", "share_of_atoms": 0.421, "formation_energy_eV_per_atom": -2.526, "structure_is_from": "OQMD"}], "energy_above_that_mixture_meV_per_atom": 77}, "notes_on_the_results": {"notes": ["DFT reaches this structure both by itself and after a learned potential has taken the relaxation's first steps. No distortion of lower symmetry was looked for, except any that an order of spins or orbitals brings, so the crystal may be unstable against one.", "Through its 10 O, Sr1 shares faces with 3 Sr, edges with 2 Bi and 3 V, and corners with 4 Sr and 4 V. Through its 9 O, Sr2 shares faces with 2 Sr and 1 Bi, edges with 1 Sr, 2 Bi and 2 V, and corners with 5 Sr and 5 V. Through its 8 O, Bi shares faces with 2 Sr, edges with 6 Sr and 2 V, and corners with 4 V. Through its 4 O, V1 shares edges with 3 Sr, and corners with 4 Sr and 2 Bi. Through its 4 O, V2 shares edges with 2 Sr and 1 Bi, and corners with 5 Sr and 1 Bi.", "No moments survive from a start with parallel spins.", "The band gap is indirect, from a point near k = (0.73, 0, −0.4) to the zone-boundary point k = (0, 0, 0.5). The least direct gap lies at the zone-boundary point k = (0, 1, 0.5). Here k is in the reciprocal axes of the conventional cell.", "Its band edges weren't searched for again with spin–orbit coupling, so its gap with that may be too wide.", "Without spin–orbit coupling, a wide gap in r²SCAN of an oxide of Bi is typically within about 10% of the measured edge of absorption."]}, "run_times": {"relaxation_and_ground_state": ["The learned potential PET-OMat, first guess at the structure, which DFT may not use (38 atoms): 14 s on 4 vCPUs (AMD EPYC).", "r²SCAN single point, 3 runs (38 atoms): from 18 s (20 k-points, spin-polarised) to 23 s (80 k-points) on 16 vCPUs (AMD EPYC), summing to 60 s.", "r²SCAN single point (38 atoms, 12 k-points): 21 s on 4 vCPUs (AMD EPYC).", "r²SCAN relaxation, 2 runs (38 atoms): 15 s (12 k-points, 7 steps) and 25 s (3×3×3 k-mesh, 8 steps) on 16 vCPUs (AMD EPYC).", "r²SCAN single point with band energies, 4 runs (38 atoms, 24 k-points): from 11 s (bands at 8 k-points) to 26 s (bands at 38 k-points) on 16 vCPUs (AMD EPYC), summing to 88 s.", "r²SCAN+SOC single point with band energies (38 atoms, 12 k-points, bands at 11 k-points): 37 s on 16 vCPUs (AMD EPYC).", "Together these used 62 vCPU-minutes."]}}